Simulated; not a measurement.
{"series": "Ions by the loss of H from IrH₃₋ₙClₙ, in the gas", "what_changes": "the number of H ligands that Cl replaces, n", "about": "These values are gathered from the members' own records, and the series may have further members that aren't given here. A pair of members is compared in the methods that have both. The methods disagree on it if two put it in opposite orders, each by more than any stated margin, and it's otherwise too close to tell if one is within that margin. Signs are counted likewise. A percentage is null where the mean size is within the margin. Agreement between methods doesn't show that they're right.", "quantities": [{"quantity": "the threshold at 0 K of dissociative attachment, with the electron on what is lost, in eV", "methods_and_checks": ["A threshold is the least energy that an electron has to bring for the parts at rest, with no barrier or resonance calculated, and a negative one means that the step gives out energy. Single points in PySCF, in a triple-zeta basis with diffuse functions (quadruple zeta for CCSD(T)), on ωB97X-D3(BJ) structures, with a shared spin–orbit shift and, unless the value is vertical, zero-point energy. A member may never have been made. Each ion has the lowest form that any start reached. Other isomers weren't searched for, and may lie lower. Thresholds of attachment aren't checked against measurements."], "members": [{"member": "e⁻ + IrH3 → IrH2 + H⁻", "ωB97M-V": 2.34, "PBE0-D3(BJ)": 2.49, "r²SCAN-D4": 2.52, "B2GP-PLYP-D3(BJ)": 2.62, "CCSD(T)": 2.5}, {"member": "e⁻ + IrH2Cl → IrHCl + H⁻", "ωB97M-V": 2.27, "PBE0-D3(BJ)": 2.44, "r²SCAN-D4": 2.5, "B2GP-PLYP-D3(BJ)": 2.57, "CCSD(T)": 2.44}, {"member": "e⁻ + IrHCl2 → IrCl2 + H⁻", "ωB97M-V": 1.85, "PBE0-D3(BJ)": 2.11, "r²SCAN-D4": 2.16, "B2GP-PLYP-D3(BJ)": 2.18, "CCSD(T)": 2.02}], "agreement": {"margin": 0.05, "all methods": {"on_each_member's_sign": {"agree": 3, "disagree": 0}, "on_each_pair's_order": {"agree": 2, "disagree": 0, "too_close_to_tell": 1}}, "PBE0-D3(BJ) against ωB97M-V": {"on_each_member's_sign": {"agree": 3, "disagree": 0}, "on_each_pair's_order": {"agree": 2, "disagree": 0, "too_close_to_tell": 1}, "mean_difference": 0.193, "mean_absolute_difference_as_percent_of_the_mean_size": 9.0, "mean_absolute_difference_in_changes_between_members_as_percent_of_their_mean_size": 22.4}, "r²SCAN-D4 against ωB97M-V": {"on_each_member's_sign": {"agree": 3, "disagree": 0}, "on_each_pair's_order": {"agree": 2, "disagree": 0, "too_close_to_tell": 1}, "mean_difference": 0.24, "mean_absolute_difference_as_percent_of_the_mean_size": 11.1, "mean_absolute_difference_in_changes_between_members_as_percent_of_their_mean_size": 26.5}, "B2GP-PLYP-D3(BJ) against ωB97M-V": {"on_each_member's_sign": {"agree": 3, "disagree": 0}, "on_each_pair's_order": {"agree": 2, "disagree": 0, "too_close_to_tell": 1}, "mean_difference": 0.303, "mean_absolute_difference_as_percent_of_the_mean_size": 14.1, "mean_absolute_difference_in_changes_between_members_as_percent_of_their_mean_size": 10.2}, "CCSD(T) against ωB97M-V": {"on_each_member's_sign": {"agree": 3, "disagree": 0}, "on_each_pair's_order": {"agree": 3, "disagree": 0}, "mean_difference": 0.167, "mean_absolute_difference_as_percent_of_the_mean_size": 7.7, "mean_absolute_difference_in_changes_between_members_as_percent_of_their_mean_size": 2.0}}}, {"quantity": "the threshold at 0 K of dissociative ionisation, in eV", "methods_and_checks": ["A threshold is the least energy that an electron has to bring for the parts at rest, with no barrier or resonance calculated, and a negative one means that the step gives out energy. Single points in PySCF, in a triple-zeta basis with diffuse functions (quadruple zeta for CCSD(T)), on ωB97X-D3(BJ) structures, with a shared spin–orbit shift and, unless the value is vertical, zero-point energy. A member may never have been made. Each ion has the lowest form that any start reached. Other isomers weren't searched for, and may lie lower. The check that follows covers only the members that are marked as within it. On 16 measured thresholds of dissociative ionisation (of halomethanes, three hydrides and three carbonyls), ωB97M-V is off by a mean of 0.25 eV (2.1%), which passes the limit of 3% that was set beforehand, as do its trends."], "members": [{"member": "e⁻ + IrH3 → IrH2⁺ + H + 2 e⁻", "ωB97M-V": 11.84, "PBE0-D3(BJ)": 11.84, "r²SCAN-D4": 12.0, "B2GP-PLYP-D3(BJ)": 11.93, "CCSD(T)": 12.0}, {"member": "e⁻ + IrH2Cl → IrHCl⁺ + H + 2 e⁻", "ωB97M-V": 12.09, "PBE0-D3(BJ)": 11.99, "r²SCAN-D4": 12.1, "B2GP-PLYP-D3(BJ)": 12.13, "CCSD(T)": 12.19}, {"member": "e⁻ + IrHCl2 → IrCl2⁺ + H + 2 e⁻", "ωB97M-V": 12.69, "PBE0-D3(BJ)": 12.47, "r²SCAN-D4": 12.55, "B2GP-PLYP-D3(BJ)": 12.57, "CCSD(T)": 12.72}], "agreement": {"margin": 0.05, "all methods": {"on_each_member's_sign": {"agree": 3, "disagree": 0}, "on_each_pair's_order": {"agree": 3, "disagree": 0}}, "PBE0-D3(BJ) against ωB97M-V": {"on_each_member's_sign": {"agree": 3, "disagree": 0}, "on_each_pair's_order": {"agree": 3, "disagree": 0}, "mean_difference": -0.107, "mean_absolute_difference_as_percent_of_the_mean_size": 0.9, "mean_absolute_difference_in_changes_between_members_as_percent_of_their_mean_size": 25.9}, "r²SCAN-D4 against ωB97M-V": {"on_each_member's_sign": {"agree": 3, "disagree": 0}, "on_each_pair's_order": {"agree": 3, "disagree": 0}, "mean_difference": 0.01, "mean_absolute_difference_as_percent_of_the_mean_size": 0.8, "mean_absolute_difference_in_changes_between_members_as_percent_of_their_mean_size": 35.3}, "B2GP-PLYP-D3(BJ) against ωB97M-V": {"on_each_member's_sign": {"agree": 3, "disagree": 0}, "on_each_pair's_order": {"agree": 3, "disagree": 0}, "mean_difference": 0.00333, "mean_absolute_difference_as_percent_of_the_mean_size": 0.7, "mean_absolute_difference_in_changes_between_members_as_percent_of_their_mean_size": 24.7}, "CCSD(T) against ωB97M-V": {"on_each_member's_sign": {"agree": 3, "disagree": 0}, "on_each_pair's_order": {"agree": 3, "disagree": 0}, "mean_difference": 0.0967, "mean_absolute_difference_as_percent_of_the_mean_size": 0.8, "mean_absolute_difference_in_changes_between_members_as_percent_of_their_mean_size": 15.3}}}, {"quantity": "the threshold at 0 K of dissociative attachment, with the electron on what remains, in eV", "methods_and_checks": ["A threshold is the least energy that an electron has to bring for the parts at rest, with no barrier or resonance calculated, and a negative one means that the step gives out energy. Single points in PySCF, in a triple-zeta basis with diffuse functions (quadruple zeta for CCSD(T)), on ωB97X-D3(BJ) structures, with a shared spin–orbit shift and, unless the value is vertical, zero-point energy. A member may never have been made. Each ion has the lowest form that any start reached. Other isomers weren't searched for, and may lie lower. Thresholds of attachment aren't checked against measurements."], "members": [{"member": "e⁻ + IrH3 → IrH2⁻ + H", "note": "The methods disagree on the spin of IrH2⁻: the triplet is lower in ωB97M-V, by up to 0.03 eV. The relaxed IrH2⁻ is taken as the singlet in every method.", "ωB97M-V": 2.37, "PBE0-D3(BJ)": 2.25, "r²SCAN-D4": 2.29, "B2GP-PLYP-D3(BJ)": 2.11, "CCSD(T)": 2.15}, {"member": "e⁻ + IrH2Cl → IrHCl⁻ + H", "note": "The spin–orbit shift, which is only rough for a transition metal's ions, is 0.38 eV for this value.", "ωB97M-V": 0.31, "PBE0-D3(BJ)": 0.42, "r²SCAN-D4": 0.5, "B2GP-PLYP-D3(BJ)": 0.38, "CCSD(T)": 0.44}, {"member": "e⁻ + IrHCl2 → IrCl2⁻ + H", "ωB97M-V": -0.43, "PBE0-D3(BJ)": -0.24, "r²SCAN-D4": -0.05, "B2GP-PLYP-D3(BJ)": -0.38, "CCSD(T)": -0.32}], "agreement": {"margin": 0.05, "all methods": {"on_each_member's_sign": {"agree": 2, "disagree": 0, "too_close_to_tell": 1}, "on_each_pair's_order": {"agree": 3, "disagree": 0}}, "PBE0-D3(BJ) against ωB97M-V": {"on_each_member's_sign": {"agree": 3, "disagree": 0}, "on_each_pair's_order": {"agree": 3, "disagree": 0}, "mean_difference": 0.06, "mean_absolute_difference_as_percent_of_the_mean_size": 13.5, "mean_absolute_difference_in_changes_between_members_as_percent_of_their_mean_size": 11.1}, "r²SCAN-D4 against ωB97M-V": {"on_each_member's_sign": {"agree": 2, "disagree": 0, "too_close_to_tell": 1}, "on_each_pair's_order": {"agree": 3, "disagree": 0}, "mean_difference": 0.163, "mean_absolute_difference_as_percent_of_the_mean_size": 20.9, "mean_absolute_difference_in_changes_between_members_as_percent_of_their_mean_size": 16.4}, "B2GP-PLYP-D3(BJ) against ωB97M-V": {"on_each_member's_sign": {"agree": 3, "disagree": 0}, "on_each_pair's_order": {"agree": 3, "disagree": 0}, "mean_difference": -0.0467, "mean_absolute_difference_as_percent_of_the_mean_size": 12.2, "mean_absolute_difference_in_changes_between_members_as_percent_of_their_mean_size": 11.8}, "CCSD(T) against ωB97M-V": {"on_each_member's_sign": {"agree": 3, "disagree": 0}, "on_each_pair's_order": {"agree": 3, "disagree": 0}, "mean_difference": 0.00667, "mean_absolute_difference_as_percent_of_the_mean_size": 14.8, "mean_absolute_difference_in_changes_between_members_as_percent_of_their_mean_size": 12.5}}}]}